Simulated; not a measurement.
{"formula": "Ag2Ga3Al6", "space_group": "R-3m", "property": "relaxed structure and formation energy", "method": {"name": "r²SCAN", "program": "dft", "known_error": "On alloys and other crystals with few anions or none in our tests, it missed measured formation enthalpies by 0.05 eV per atom and volumes by 1.5% on average. Its competing phases and elements may have used any of our builds. Put on one zero, their energies agreed within 0.13 meV per atom in nine of ten, but about one magnetic run in fifty ended in another state."}, "notes": ["A learned potential took the relaxation's first steps, and DFT finished it. No distortion of lower symmetry was looked for, except any that an order of spins or orbitals brings, so the crystal may be unstable against one.", "The hull is built from a list of measured and predicted phases of these elements, in the same method. Most of those were relaxed by a learned potential and then loosely by DFT, which in a few left the potential's cell as it was.", "In our tests the cohesive energies of 22 transition metals missed by 0.4 eV per atom on average, and a compound carries its elements' errors in proportion.", "The states at the Fermi level are averaged over about 0.1 eV.", "A label such as Ga1 counts that element's sites, in the structure's order.", "The formation energy is relative to fcc Ag, α-Ga and fcc Al.", "Our list of phases has no other structure of this formula, so none was compared."], "values": {"formation_energy_eV_per_atom": 0.04, "energy_above_hull_meV_per_atom": 56, "cohesive_energy_eV_per_atom": 3.21, "band_gap_eV": 0.0, "states_at_fermi_level_per_eV_per_atom": 0.36, "unenhanced_sommerfeld_coefficient_mJ_per_K2_per_mol_of_atoms": 0.84, "density_g_per_cm3": 5.38, "volume_Å3_per_atom": 16.47, "magnetic_order": "none", "dimensions_of_bonding": 3, "is_polar": false, "nearest_neighbours_Å": {"Ag–Al": 2.78, "Ga–Al": 2.8}, "neighbours": {"Ag": "6 Al at 2.78 Å and 6 Ag at 2.92 Å [cuboctahedron]", "Ga1": "6 Al at 2.82 Å and 6 Ga at 2.92 Å [cuboctahedron]", "Ga2": "6 Al at 2.80 Å and 6 Ga at 2.92 Å [cuboctahedron]", "Al1": "3 Ag at 2.78 Å, 3 Ga at 2.80 Å and 6 Al at 2.92 Å [cuboctahedron]", "Al2": "3 Ag at 2.78 Å and 9 Al (3 at 2.78 and 6 at 2.92 Å) [cuboctahedron]", "Al3": "6 Ga (3 at 2.80 and 3 at 2.82 Å) and 6 Al at 2.92 Å [cuboctahedron]"}, "lowest_mixture_of_other_formulas": [{"formula": "AgAl", "space_group": "Pmmn", "share_of_atoms": 0.364, "formation_energy_eV_per_atom": -0.043, "structure_is_from": "Alexandria"}, {"formula": "Al", "share_of_atoms": 0.364}, {"formula": "Ga", "share_of_atoms": 0.273}], "energy_above_that_mixture_meV_per_atom": 56}, "structure": {"cell": {"a": 2.923, "c": 73.457}, "sites": [["Ag", "6c", 0, 0, 0.4549], ["Ga", "3a", 0, 0, 0], ["Ga", "6c", 0, 0, 0.2722], ["Al", "6c", 0, 0, 0.0915], ["Al", "6c", 0, 0, 0.1817], ["Al", "6c", 0, 0, 0.3641]], "relaxed_in": "r²SCAN", "before_relaxation": {"source": "a calculated one from the Alexandria database", "space_group": "R-3m", "cell": {"a": 2.993, "c": 73.128}, "sites": [["Ag", "6c", 0, 0, 0.4551], ["Ga", "3a", 0, 0, 0], ["Ga", "6c", 0, 0, 0.2719], ["Al", "6c", 0, 0, 0.0917], ["Al", "6c", 0, 0, 0.1817], ["Al", "6c", 0, 0, 0.3647]]}}, "notes_on_the_results": {"notes": ["No lower state came from starting with parallel or opposed spins."]}, "run_times": {"relaxation_and_ground_state": ["The learned potential PET-MAD, first guess at the structure, which DFT may not use (11 atoms): 12 s on 4 vCPUs (AMD EPYC).", "r²SCAN single point, 7 runs (11 atoms): from 7 s (196 k-points, light settings) to 14 s (625 k-points) on 4 vCPUs (AMD EPYC), summing to 74 s.", "r²SCAN single point, 3 runs (22 atoms, spin-polarised, light settings): from 11 s (169 k-points) to 18 s (98 k-points) on 16 vCPUs (AMD EPYC), summing to 44 s.", "r²SCAN relaxation, 2 runs (11 atoms, 5 steps): 8 s (256 k-points) and 10 s (625 k-points) on 16 vCPUs (AMD EPYC).", "r²SCAN single point with band energies (11 atoms, 361 k-points, bands at 136 k-points): 11 s on 16 vCPUs (AMD EPYC).", "Together these used 25 vCPU-minutes."]}}